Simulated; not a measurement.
{"formula": "C16H12CuN4O4", "space_group": "C2/c", "property": "relaxed structure and formation energy", "method": {"name": "r²SCAN+rVV10", "program": "dft", "known_error": "On molecular and organic crystals with hydrogen in our tests, none with a Hubbard U, it put 14 formation energies 0.1 eV per atom below their measured enthalpies, and made volumes 5% too small, on average. Its competing phases and elements may have used any of our builds. Put on one zero, their energies agreed within 0.13 meV per atom in nine of ten, but about one magnetic run in fifty ended in another state."}, "notes": ["The hull is built from a list of measured and predicted phases of these elements, in the same method. Most of those were relaxed by a learned potential and then loosely by DFT, which in a few left the potential's cell as it was.", "In our tests the cohesive energies of 22 transition metals missed by 0.4 eV per atom on average, and a compound carries its elements' errors in proportion.", "The formation energy leaves out zero-point energy, which matters with so much hydrogen, and in our tests those of compounds rich in N–H bonds lay 0.06 to 0.19 eV per atom below their measured enthalpies.", "An organic compound can lie far above the hull and still keep, since its bonds change only over high barriers.", "The groups are judged by their atoms' distances, and leave out bonds to metals.", "A label such as C1 counts that element's sites, in the structure's order.", "The formation energy is relative to fcc Cu, graphite, O₂ molecules, N₂ molecules and H₂ molecules.", "Our list of phases has no other structure of this formula, so none was compared.", "r²SCAN binds monovalent Cu in oxides too weakly against divalent Cu and the metal, by about 0.1 eV for each Cu atom in our test against measurement. So it makes Cu₂O unstable against CuO and Cu, though the real one is stable.", "Without a U, the gap in r²SCAN+rVV10 of a compound with moments on an open d shell can be several times too narrow.", "r²SCAN+rVV10 can choose the wrong magnetic order, or give one to a crystal that really has none."], "caution": "Some of these results are doubtful; see the notes after them.", "structure": {"cell": {"a": 15.781, "b": 11.217, "c": 8.209, "beta": 94.31}, "sites": [["Cu", "4e", 0, 0.166, 0.25], ["C", "8f", 0.0406, 0.0247, 0.9629], ["C", "8f", 0.0574, 0.3595, 0.473], ["C", "8f", 0.1133, 0.4401, 0.5537], ["C", "8f", 0.1612, 0.2931, 0.3184], ["C", "8f", 0.1971, 0.4488, 0.5134], ["C", "8f", 0.2004, 0.1491, 0.684], ["C", "8f", 0.2229, 0.3732, 0.392], ["C", "8f", 0.2177, 0.2382, 0.7953], ["O", "8f", 0.0718, 0.0366, 0.3536], ["O", "8f", 0.0697, 0.1215, 0.0173], ["N", "8f", 0.0801, 0.2865, 0.3545], ["N", "8f", 0.1988, 0.2264, 0.2063], ["H", "8f", 0.0077, 0.3512, -0.0049], ["H", "8f", 0.0904, 0.4944, 0.6503], ["H", "8f", 0.1405, 0.1039, 0.663], ["H", "8f", 0.167, 0.1671, 0.1297], ["H", "8f", 0.1763, 0.2805, 0.8765], ["H", "8f", 0.2415, 0.5098, 0.5774]], "relaxed_in": "r²SCAN+rVV10", "before_relaxation": {"source": "a measured one from the Crystallography Open Database", "space_group": "C2/c", "cell": {"a": 15.979, "b": 11.31, "c": 8.597, "beta": 94.62}, "sites": [["Cu", "4e", 0, 0.1545, 0.25], ["C", "8f", 0.0406, 0.0256, 0.968], ["C", "8f", 0.0542, 0.3461, 0.4689], ["C", "8f", 0.1066, 0.4271, 0.5486], ["C", "8f", 0.1577, 0.2921, 0.3186], ["C", "8f", 0.1879, 0.4415, 0.5098], ["C", "8f", 0.2092, 0.141, 0.6818], ["C", "8f", 0.2154, 0.3735, 0.3915], ["C", "8f", 0.2227, 0.2254, 0.7913], ["O", "8f", 0.0699, 0.0282, 0.3573], ["O", "8f", 0.071, 0.1158, 0.0325], ["N", "8f", 0.0778, 0.2779, 0.3531], ["N", "8f", 0.196, 0.2335, 0.2091], ["H", "8f", 0.0004, 0.3386, 0.0026], ["H", "8f", 0.0868, 0.472, 0.6286], ["H", "8f", 0.1594, 0.0997, 0.6587], ["H", "8f", 0.1736, 0.1793, 0.149], ["H", "8f", 0.1832, 0.252, 0.8571], ["H", "8f", 0.2234, 0.496, 0.5624]]}}, "values": {"formation_energy_eV_per_atom": -0.218, "energy_above_hull_meV_per_atom": 217, "cohesive_energy_eV_per_atom": 5.25, "band_gap_eV": 1.21, "gap_is_direct": true, "least_direct_gap_eV": 1.21, "density_g_per_cm3": 1.78, "volume_Å3_per_atom": 9.79, "magnetic_order": "ferromagnetic", "kind_of_order_is_decided_in_this_method": false, "net_moment_μB_per_formula_unit": 1.0, "covalent_groups_of_non_metals_per_formula_unit": {"C2O4": 1, "C7H6N2": 2}, "dimensions_of_bonding": 1, "is_polar": false, "nearest_neighbours_Å": {"N–H": 1.02, "C–H": 1.08, "C–O": 1.25, "C–N": 1.34, "C–C": 1.37, "Cu–O": 1.99}, "neighbours": {"Cu": "4 O (2 at 1.99 and 2 at 2.33 Å) and 2 N at 2.00 Å [CuO₄N₂ octahedron, uneven bonds, angles 77 to 100°]", "C1": "2 O at 1.25 and 1.26 Å (125° apart) and 1 C at 1.56 Å", "C2 and C8": "1 H at 1.08 Å, 1 N at 1.34 to 1.38 Å and 1 C at 1.37 to 1.39 Å (N–C–C 110 to 123°)", "C3, C5 and C6": "1 H at 1.08 to 1.09 Å and 2 C at 1.37 to 1.43 Å (C–C–C 107 to 121°)", "C4": "2 N at 1.34 and 1.36 Å and 1 C at 1.43 Å", "C7": "3 C (1 at 1.39 and 2 at 1.43 Å)", "O1": "1 C at 1.26 Å and 1 Cu at 1.99 Å (C–O–Cu 117°)", "O2": "1 C at 1.25 Å and 1 Cu at 2.33 Å (C–O–Cu 107°)", "N1": "2 C at 1.34 Å (116° apart) and 1 Cu at 2.00 Å", "N2": "1 H at 1.02 Å and 2 C at 1.36 and 1.38 Å (C–N–C 108°)", "H1, H2, H3, H5 and H6": "1 C at 1.08 to 1.09 Å", "H4": "1 N at 1.02 Å, facing 1 O at 1.80 Å (N–H···O 149°)"}, "lowest_mixture_of_other_formulas": [{"formula": "NH4CH2O2N", "space_group": "Ibam", "share_of_atoms": 0.595, "formation_energy_eV_per_atom": -0.731, "structure_is_from": "the Materials Project"}, {"formula": "C", "share_of_atoms": 0.378}, {"formula": "Cu", "share_of_atoms": 0.027}], "energy_above_that_mixture_meV_per_atom": 217}, "measured": ["Measured at 295 K: a = 15.979 Å, b = 11.310 Å, c = 8.597 Å and β = 94.62° (New Journal of Chemistry, 2014; COD 7054024). The relaxed volume is 6.4% smaller. In the measured cell, the relaxed fractional coordinates put every atom but H within 0.19 Å of its measured place, and every H within 0.39 Å. A measured place of H is often rough, above all where it was found with X-rays, which hardly see H and put it too near the atom that it is bonded to."], "notes_on_the_results": {"notes": ["DFT reaches this structure both by itself and after a learned potential has taken the relaxation's first steps. No distortion of lower symmetry was looked for, except any that an order of spins or orbitals brings, so the crystal may be unstable against one.", "Its volume ends 6% smaller than in the measured structure from which it began. The calculation leaves out thermal and zero-point expansion.", "The strongest bonds, judged by their lengths, form chains, and the shortest contact between those is H–H at 2.45 Å. Between atoms other than H it is C–O at 3.29 Å.", "The magnetic order is undecided, since the lowest states are too close to rank with confidence.", "The band gap is direct, at the zone-boundary point k = (1, 0, 0). Both edges of the gap belong to the minority spin. The valence bands are as high at Γ, to within 0.01 eV. Here k is in the reciprocal axes of the conventional cell."]}, "run_times": {"relaxation_and_ground_state": ["The learned potential PET-MAD, first guess at the structure, which DFT may not use (74 atoms): 42 s on 4 vCPUs (AMD EPYC).", "r²SCAN+rVV10 single point, 14 runs: from 7 s (74 atoms, 8 k-points, light settings) to 23 s (148 atoms, 6 k-points, spin-polarised, light settings) on 16 vCPUs (AMD EPYC), summing to 3.8 min.", "r²SCAN+rVV10 relaxation, 5 runs (spin-polarised): from 20 s (74 atoms, 18 k-points, 2 steps) to 65 s (74 atoms, 12 k-points, 17 steps) on 16 vCPUs (AMD EPYC), summing to 3.7 min.", "r²SCAN+rVV10 single point with band energies, 2 runs (74 atoms, 60 k-points, spin-polarised): 35 s (bands at 10 k-points) and 62 s (bands at 45 k-points) on 16 vCPUs (AMD EPYC).", "Together these used 2.5 vCPU-hours."]}}